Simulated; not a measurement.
{"formula": "Eu3TaAs3O", "space_group": "Pnma", "property": "electric field gradients and quadrupole couplings", "method": {"name": "r²SCAN+rVV10", "program": "dft", "known_error": "In our tests on 74 crystals, none a known magnet or with a U, 83 quadrupole couplings lay typically 10% from the measured ones, but small ones can be far off, and in four salts with nearly degenerate d orbitals Fe's Mössbauer splittings were mostly 1.6 to 3 times too large."}, "notes": ["The gradients are for atoms at rest. Vzz is the tensor's principal value of largest size. A coupling is the size of eQVzz/h, for the isotope's tabulated quadrupole moment Q (Stone, IAEA, INDC(NDS)-0833, 2021). A site's number counts its element's sites in the structure's order.", "Spin–orbit coupling is left out, which can move the gradients at and beside Eu and Ta. In our tests it moved some heavy elements' by next to nothing, and Bi's in Bi₂Se₃ by over half.", "We haven't compared a gradient at Eu with measurement, so the known error doesn't cover it.", "The gradients are those of the magnetic state, whose order, uneven filling of the orbitals or slight distortion can give a site a gradient or an asymmetry that the structure's symmetry forbids. Where it makes a site's atoms differ, the largest is given. An NQR line leaves out the hyperfine field of that order, which would split it.", "The remaining notes are on the crystal's structure and ground state.", "r²SCAN can make the volume of a compound of divalent Eu 5% too small."], "caution": "Some of these results are doubtful; see the notes after them.", "structure": {"cell": {"a": 6.182, "b": 10.509, "c": 12.526}, "sites": [["Eu", "4c", 0.2343, 0.25, 0.128], ["Eu", "8d", 0.25, 0.5408, 0.3739], ["Ta", "4c", 0.1608, 0.25, 0.5532], ["As", "4c", 0.2373, 0.25, 0.3626], ["As", "8d", 0.2409, 0.5399, 0.1259], ["O", "4c", 0.3552, 0.25, 0.9414]], "relaxed_in": "r²SCAN+rVV10", "starting_structure": "a measured one from the Crystallography Open Database"}, "values": {"sites": {"Eu1": {"Vzz_1e21_V_per_m2": -7.39, "asymmetry": 0.18, "isotope": "151Eu", "quadrupole_coupling_size_MHz": 161, "highest_NQR_line_MHz": 48.1}, "Eu2": {"Vzz_1e21_V_per_m2": -8.34, "asymmetry": 0.74, "isotope": "151Eu", "quadrupole_coupling_size_MHz": 182, "highest_NQR_line_MHz": 50.3}, "Ta": {"Vzz_1e21_V_per_m2": -14.4, "asymmetry": 0.84, "isotope": "181Ta", "quadrupole_coupling_size_MHz": 1102, "highest_NQR_line_MHz": 218}, "As1": {"Vzz_1e21_V_per_m2": -6.34, "asymmetry": 0.3, "Vzz_axis": "towards a neighbouring Ta", "isotope": "75As", "quadrupole_coupling_size_MHz": 47.7, "highest_NQR_line_MHz": 24.2}, "As2": {"Vzz_1e21_V_per_m2": -7.78, "asymmetry": 0.36, "Vzz_axis": "towards a neighbouring Ta", "isotope": "75As", "quadrupole_coupling_size_MHz": 58.5, "highest_NQR_line_MHz": 29.9}, "O": {"Vzz_1e21_V_per_m2": -0.18, "asymmetry": 0.86, "isotope": "17O", "quadrupole_coupling_size_MHz": 0.113, "highest_NQR_line_MHz": 0.031}}}, "ground_state": {"method": "r²SCAN+rVV10", "program": "dft", "energy_above_hull_meV_per_atom": 0, "magnetic_order": "ferromagnetic"}, "notes_on_the_results": {"notes": ["By Löwdin's projections, As1's p orbital along the axis of Vzz holds 1.27 electrons, and the two across it 1.29 each on average; As2's p orbital along the axis of Vzz holds 1.31 electrons, and the two across it 1.31 each on average. These counts move charge from anions to cations, so they compare only between sites with like neighbours, and to about 0.03 electron. In our tests an imbalance of under 0.2 electron followed the gradient poorly.", "At Eu1, Eu2, Ta and O, a coarser mesh of k-points may change the gradient by up to a quarter, or by 0.04 × 10²¹ V/m² where it is small.", "Where the asymmetry is near 1, Vzz's sign and axis say little.", "The remaining notes are on the crystal's structure and ground state.", "Its volume ends 5% smaller than in the measured structure from which it began, which is beyond the usual error.", "r²SCAN puts europium's filled 4f states too high, which often closes a gap, and then makes its magnetic order unreliable. In that functional the crystal's electrons nearly fill whole bands, so the real one may well be a semiconductor.", "Spin–orbit coupling takes the ground state's density of states at the Fermi level from 0.14 to 0.39 per eV per atom.", "r²SCAN+rVV10 can choose the wrong magnetic order in a metal."]}, "run_times": {"this_property": ["r²SCAN+rVV10 single point with electric field gradients, 2 runs (32 atoms, spin-polarised): 3.3 min (120 k-points) and 5.2 min (72 k-points) on 16 vCPUs.", "r²SCAN+rVV10 single point (32 atoms, 108 k-points, spin-polarised): 3.1 min on 16 vCPUs (AMD EPYC).", "Together these used 3.1 vCPU-hours."]}}